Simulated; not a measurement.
{"material": "amorphous Ta₆₇Hf₁₈Si₁₅ oxide", "family": "amorphous high-κ oxides", "design": {"base": "Ta", "second": "Si", "second_percent": 15, "third": "Hf", "third_percent": 18, "fourth": null, "fourth_percent": 0, "nitrogen": 0}, "nominal_atomic_percent": {"Hf": 5.4, "O": 70.01, "Si": 4.5, "Ta": 20.09}, "method": "One cell of this glass, which learned potentials quenched from the melt and DFT then relaxed. One cell's values scatter about the glass's. Springs kept the hot anions from pairing. So fast a quench leaves more disorder than a real glass has, and the composition may really crystallise or unmix. VASP then calculated the cells in r²SCAN+rVV10 at one k-point, without spin. A cell counts as relaxed if no force is over 0.15 eV/Å. A learned potential proposes how the ions follow a strain or a field, and directions in which it slides are pinned. That can leave one cell's modulus a fifth too high. The moduli are Voigt's averages, an upper bound. Neighbours are counted within 1.32 times the cation's usual distance to its three nearest anions, and their means are over the cations. The mean bond length averages each kind of bond's median. The formation energy is from the elements' crystals and molecules, whose runs had their own cutoff and k-meshes, with no correction. The electrons' responses are plain r²SCAN's. The spectrum is of independent electrons on a finer mesh, with the empty bands raised by HSE06's shift. Tauc's line is fitted where α is 30,000 to 200,000 per cm, and no gap is given where it ends well below the cells' lowest transitions. The index is at 633 nm, from ε∞ in a finite field, with that spectrum's dispersion.", "check_against_measurements": {"summary": "Against measurements on dense films and bulk glasses of oxides and oxynitrides, this method's mean error, and its root-mean-square error in a change, were: density 1% low and 5% (45 cases); Young's modulus 18% low and 21% (29 cases); index 1% high and 3% (34 cases); dielectric constant κ 3% low and 37% (76 cases); Tauc gap 13% low and 23% (31 cases, and 1 with no value). Over amorphous materials of all sorts, they were 1% high and 2% for 50 bond lengths, and 1% high and 13% for 53 coordination numbers. No formation energy or thermal conductivity was compared.", "properties": {"density": {"bar": "met", "least_change_taken_as_resolved": "12%"}, "Young's modulus": {"bar": "missed, with an error in a change of 21% (23% among films), against a bar of 11% and 64% for predicting no change", "least_change_taken_as_resolved": "26%"}, "refractive index": {"bar": "missed, with an error in a change of 4.1% among films, against a bar of 3.5% and 19% for predicting no change", "least_change_taken_as_resolved": "7%"}, "dielectric constant κ": {"bar": "missed, with an error in a change of 37% (45% among films), against a bar of 15% and 90% for predicting no change", "least_change_taken_as_resolved": "57%"}, "Tauc gap": {"bar": "missed, with an error in a change of 23%, against a bar of 9% and 39% for predicting no change", "least_change_taken_as_resolved": "26%"}, "mean bond length": {"bar": "missed, with an error in a change of 2.7% among films, against a bar of 2% and 22% for predicting no change", "least_change_taken_as_resolved": "4%"}, "mean coordination number": {"bar": "missed, with an error in a change of 13% (15% among films), against a bar of 10% and 69% for predicting no change", "least_change_taken_as_resolved": "17%"}}}, "atoms_in_the_cell": {"Hf": 5, "O": 68, "Si": 4, "Ta": 20}, "density_g_per_cm3": 6.852, "youngs_modulus_gpa": 75.925, "mean_coordination": 5.483, "mean_bond_length_angstrom": 1.947, "formation_energy_ev_per_atom": -3.096, "bulk_modulus_gpa": 61.371, "shear_modulus_gpa": 29.342, "failures": [], "structure_from_the_learned_potential": {"cubic_cell_side_angstrom": 11.264, "positions_angstrom": {"Hf": [[7.576, 8.842, 3.892], [4.508, 2.944, 5.931], [1.207, 9.281, 6.768], [0.695, 5.699, 7.994], [4.264, 10.439, 4.831]], "O": [[6.409, 5.146, 9.058], [3.432, 8.145, 2.008], [2.13, 5.564, 1.024], [8.994, 7.265, 8.096], [5.094, 4.897, 5.659], [10.632, 1.227, 8.471], [7.712, 2.732, 2.075], [9.564, 3.785, 4.668], [0.311, 4.297, 3.375], [7.547, 4.881, 3.778], [9.038, 7.332, 2.99], [0.353, 7.358, 6.937], [6.532, 10.73, 4.405], [8.4, 11.261, 1.274], [0.066, 6.661, 3.789], [10.253, 1.75, 3.036], [1.376, 4.98, 6.191], [11.154, 4.506, 10.754], [11.019, 8.963, 5.163], [8.828, 1.267, 5.126], [10.114, 4.823, 8.236], [6.597, 9.242, 8.541], [2.427, 0.641, 9.562], [0.152, 10.431, 9.965], [10.465, 9.769, 7.584], [2.673, 9.569, 5.543], [9.878, 2.177, 11.187], [5.232, 9.022, 5.848], [6.605, 7.179, 4.522], [2.819, 2.273, 7.28], [8.248, 9.007, 5.863], [0.713, 3.297, 8.523], [2.022, 8.942, 8.556], [8.832, 10.82, 9.368], [5.241, 2.859, 7.899], [4.308, 7.324, 8.138], [1.289, 0.04, 7.088], [6.54, 3.94, 0.215], [8.397, 3.632, 9.349], [10.779, 7.141, 1.047], [8.624, 6.1, 10.392], [2.199, 5.933, 9.368], [1.105, 9.228, 2.664], [2.294, 10.388, 0.751], [9.302, 6.451, 5.41], [9.156, 5.064, 1.85], [7.034, 6.447, 1.363], [6.581, 10.387, 10.953], [6.353, 2.634, 5.129], [5.002, 0.199, 8.756], [9.363, 9.717, 3.283], [4.705, 0.876, 5.725], [7.857, 4.547, 6.766], [4.492, 2.697, 10.294], [2.969, 3.285, 4.622], [2.915, 5.992, 3.596], [1.828, 7.988, 10.962], [6.868, 6.701, 7.087], [3.863, 9.269, 10.167], [7.176, 0.441, 7.28], [5.052, 4.99, 2.269], [7.015, 1.603, 9.864], [4.362, 6.597, 11.215], [0.053, 2.099, 5.585], [11.13, 6.863, 9.512], [6.707, 9.324, 2.158], [8.516, 8.715, 0.405], [3.512, 10.528, 3.027]], "Si": [[7.506, 9.899, 0.908], [10.337, 10.834, 8.817], [10.001, 2.254, 4.594], [2.611, 9.568, 2.112]], "Ta": [[6.887, 4.678, 1.941], [6.812, 5.514, 5.428], [9.654, 7.991, 6.527], [8.189, 5.511, 8.393], [3.433, 7.462, 9.852], [10.782, 8.5, 3.357], [0.706, 6.395, 11.043], [9.835, 5.43, 3.667], [5.766, 8.163, 7.35], [8.816, 6.877, 0.758], [6.308, 3.373, 9.732], [10.33, 3.323, 9.623], [3.633, 6.272, 1.795], [9.087, 1.683, 1.547], [1.802, 4.722, 4.402], [3.925, 1.65, 8.87], [7.001, 0.918, 5.521], [6.956, 11.085, 9.215], [2.055, 10.119, 10.161], [0.905, 1.798, 7.229]]}}, "structure_relaxed_by_dft": {"cubic_cell_side_angstrom": 11.145, "positions_angstrom": {"Hf": [[7.339, 8.737, 3.941], [4.313, 3.049, 5.912], [1.281, 9.112, 6.538], [0.728, 5.591, 7.912], [4.29, 10.486, 4.639]], "O": [[6.355, 5.023, 9.184], [3.421, 8.222, 1.94], [2.176, 5.575, 0.947], [8.93, 7.176, 8.084], [4.94, 4.951, 5.882], [10.485, 1.033, 8.386], [7.742, 2.717, 2.271], [9.421, 3.732, 4.646], [0.274, 4.276, 3.341], [7.466, 4.937, 3.768], [8.838, 7.269, 3.017], [0.366, 7.221, 6.814], [6.561, 10.888, 4.258], [8.091, 0.016, 1.288], [0.043, 6.637, 3.726], [10.238, 1.609, 3.127], [1.488, 4.97, 6.113], [11.066, 4.569, 10.798], [10.899, 8.867, 5.06], [8.762, 1.316, 5.213], [10.045, 4.725, 8.255], [6.42, 9.122, 8.019], [2.181, 0.645, 9.235], [0.079, 10.137, 9.88], [10.395, 9.563, 7.459], [2.87, 9.435, 5.473], [9.879, 2.106, 0.098], [5.416, 8.945, 5.162], [6.557, 6.949, 4.891], [2.753, 2.299, 7.186], [8.049, 8.803, 5.898], [0.736, 3.178, 8.608], [2.024, 8.766, 8.362], [8.636, 10.463, 9.197], [5.147, 2.835, 7.893], [4.384, 7.37, 7.713], [1.272, 11.106, 6.789], [6.454, 3.653, 0.37], [8.351, 3.552, 9.487], [10.678, 7.247, 1.097], [8.608, 6.045, 10.332], [2.279, 5.914, 9.167], [1.043, 9.256, 2.586], [2.267, 10.4, 0.645], [9.231, 6.292, 5.438], [9.039, 5.039, 1.833], [6.895, 6.373, 1.294], [6.372, 10.114, 10.765], [6.292, 2.965, 5.162], [4.834, 0.153, 8.584], [9.126, 9.639, 3.31], [4.712, 1.049, 5.574], [7.837, 4.203, 6.93], [4.42, 2.54, 10.291], [2.967, 3.35, 4.431], [2.887, 6.089, 3.474], [1.894, 7.98, 10.772], [6.871, 6.365, 7.179], [3.854, 9.254, 9.901], [7.036, 0.467, 7.163], [4.975, 4.99, 2.257], [6.951, 1.442, 9.664], [4.355, 6.665, 10.957], [0.095, 2.175, 5.652], [11.079, 6.814, 9.395], [6.468, 9.182, 2.188], [8.366, 8.66, 0.483], [3.381, 10.643, 2.936]], "Si": [[7.26, 9.777, 0.923], [10.161, 10.562, 8.73], [9.959, 2.229, 4.63], [2.548, 9.605, 2.033]], "Ta": [[6.809, 4.609, 1.963], [6.788, 5.068, 5.582], [9.585, 7.871, 6.525], [8.12, 5.405, 8.467], [3.517, 7.453, 9.451], [10.596, 8.462, 3.245], [0.735, 6.46, 10.977], [9.693, 5.379, 3.683], [5.902, 7.928, 6.705], [8.699, 6.834, 0.824], [6.239, 3.2, 9.712], [10.281, 3.31, 9.723], [3.68, 6.346, 1.666], [9.01, 1.578, 1.672], [1.799, 4.802, 4.283], [3.818, 1.633, 8.789], [6.901, 1.121, 5.479], [6.762, 10.784, 9.011], [2.004, 9.976, 9.978], [0.872, 1.661, 7.278]]}}, "run_times": ["melt and quench on the learned potential PET-MAD-S 1.6 (with VASP's single points, to correct its pressure), 6 runs (97 to 100 atoms): 6,033 to 11,627 s each on 4 vCPUs (AMD EPYC).", "r²SCAN+rVV10 relaxation in VASP, 6 runs (97 to 100 atoms): 352 to 1,054 s each on 16 vCPUs (AMD EPYC, Intel Xeon).", "r²SCAN response to a field in VASP, 4 runs (100 atoms): 1,323 to 2,831 s each on 16 vCPUs (AMD EPYC, Intel Xeon).", "r²SCAN response to a field in VASP (again, by damped steps, as the Born charges had missed their sum rule) (100 atoms): 3,923 s on 16 vCPUs (AMD EPYC).", "r²SCAN+rVV10 force constants in VASP, 4 runs (100 atoms): 520 to 1,128 s each on 16 vCPUs (AMD EPYC, Intel Xeon).", "r²SCAN+rVV10 elastic constants in VASP, 5 runs (97 to 100 atoms): 737 to 1,264 s each on 16 vCPUs (AMD EPYC, Intel Xeon).", "HSE06 levels in VASP, 4 runs (100 atoms): 171 to 410 s each on 16 vCPUs (AMD EPYC, Intel Xeon).", "r²SCAN optical spectrum in VASP, 4 runs (100 atoms): 590 to 968 s each on 16 vCPUs (AMD EPYC, Intel Xeon).", "r²SCAN+rVV10 elastic constants in VASP, with no result: 793 s on 16 vCPUs (AMD EPYC)."]}